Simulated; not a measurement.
{"formula": "Ta2NbRu3", "space_group": "Pmma", "property": "Mössbauer parameters", "of": {"nucleus": "99Ru"}, "method": {"name": "r²SCAN", "program": "dft", "known_error": "In our tests its isomer shifts missed 11 measured ones by 0.06 mm/s on average, of a range of 1.9."}, "notes": ["The parameters are for atoms at rest. Velocities are for the γ ray of 89.4 keV. The coupling is eQVzz, for the excited level's tabulated quadrupole moment Q of +231 mb (Stone, IAEA, INDC(NDS)-0833, 2021). A site's number counts its element's sites in the structure's order.", "The isomer shift is against Ru metal, from the density at the nucleus by a straight line that is fitted to the measured shifts of 11 sites. Four of those are complex ions, which we calculated in salts of our own choice. We haven't compared this nucleus's calculated couplings with measured ones.", "Spin–orbit coupling is left out, which can move the gradients at and beside Ta. In our tests it moved some heavy elements' by next to nothing, and Bi's in Bi₂Se₃ by over half."], "values": {"sites": {"Ru1": {"isomer_shift_mm_per_s": -0.03, "quadrupole_coupling_mm_per_s": 0.31, "Vzz_1e21_V_per_m2": 3.94, "asymmetry": 0.01, "Vzz_axis": "along c"}, "Ru2": {"isomer_shift_mm_per_s": 0.02, "quadrupole_coupling_mm_per_s": -0.44, "Vzz_1e21_V_per_m2": -5.74, "asymmetry": 0.02, "Vzz_axis": "at 67° to its shortest bond (to Nb)"}}, "mean_isomer_shift_mm_per_s": 0.01}, "structure": {"cell": {"a": 13.634, "b": 3.048, "c": 4.545}, "sites": [["Ta", "4i", 0.0774, 0, 0.1991], ["Nb", "2e", 0.25, 0, 0.6869], ["Ru", "2f", 0.25, 0.5, 0.1819], ["Ru", "4j", 0.0928, 0.5, 0.6874]], "relaxed_in": "r²SCAN", "starting_structure": "a calculated one, made by putting other elements into a structure from the Materials Project or the Crystallography Open Database and relaxing it with the learned potential PET-OMat"}, "ground_state": {"method": "r²SCAN", "program": "dft", "energy_above_hull_meV_per_atom": 47, "magnetic_order": "none"}, "notes_on_the_results": {"notes": ["By Löwdin's projections, Ru1's d orbitals hold 7.31 electrons, and dxy + dx²−y² − (dxz + dyz)/2 − dz² is +0.05, with z along the axis of Vzz; Ru2's d orbitals hold 7.32 electrons, and dxy + dx²−y² − (dxz + dyz)/2 − dz² is −0.09, with z along the axis of Vzz. These counts move charge from anions to cations, so they compare only between sites with like neighbours, and to about 0.03 electron. A positive imbalance makes Vzz more positive, but uneven p orbitals, which aren't counted, often outweigh it."]}, "run_times": {"this_property": ["r²SCAN single point with electric field gradients (12 atoms, 1,056 k-points): 13 s on 16 vCPUs (AMD EPYC).", "r²SCAN single point with electric field gradients (12 atoms, 468 k-points): 41 s on 4 vCPUs (Intel Xeon).", "r²SCAN single point (12 atoms, 468 k-points): 48 s on 4 vCPUs (AMD EPYC).", "Together these used 9.4 vCPU-minutes."]}}